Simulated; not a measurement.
{"formula": "MgCd3(CO3)4", "space_group": "R-3", "property": "Bader charges", "method": {"name": "r²SCAN, with Bader's analysis of the density", "program": "our DFT code", "known_error": "In our tests on over 100 crystals, our DFT code's and VASP's mean charges of an element differed by 0.01 e in the median, and by about 0.3 e at most, in perchlorates, where our DFT code's match a calculation with all the electrons."}, "notes": ["Sites are numbered by element in the order of the structure's list, and are given only where an element's atoms differ by 0.05 e or more.", "A Bader charge is not an oxidation state: in a salt it's usually smaller, and in an alloy it also counts how the atoms share the space.", "Our own script averages the atoms' charges, and gives any maximum of the density on a bond between two like atoms of a non-metal or metalloid to those atoms.", "The remaining notes are on the crystal's structure and ground state.", "The gap in r²SCAN is typically 20 to 30% too narrow, by our tests."], "structure": {"cell": {"a": 4.859, "c": 31.943}, "sites": [["Mg", "3a", 0, 0, 0], ["Cd", "3b", 0, 0, 0.5], ["Cd", "6c", 0, 0, 0.2545], ["C", "6c", 0, 0, 0.1233], ["C", "6c", 0, 0, 0.3709], ["O", "18f", 0.0045, 0.2666, 0.8767], ["O", "18f", 0.0331, 0.7534, 0.6289]], "relaxed_in": "r²SCAN", "starting_structure": "a calculated one from the Materials Project"}, "values": {"mean_charges_e": {"Mg": 1.79, "Cd": 1.44, "C": 2.38, "O": -1.3}, "charges_of_unlike_sites_e": {"O1": -1.27, "O2": -1.33}, "mean_basin_volumes_Å3": {"Mg": 4.8, "Cd": 14.1, "C": 3.0, "O": 13.2}}, "ground_state": {"method": "r²SCAN", "program": "our DFT code", "energy_above_hull_meV_per_atom": 2, "magnetic_order": "none"}, "run_times": {"this_property": ["Our DFT code, r²SCAN single point with Bader charges (20 atoms, 242 k-points): 15 s on 16 vCPUs (Intel Xeon)."]}}